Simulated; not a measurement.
{"formula": "AuTeI", "space_group": "P2_1/c", "property": "Seebeck coefficient against doping and temperature", "of": {"carriers": "electrons"}, "method": {"name": "Boltzmann equation at a constant relaxation time, on HSE06's bands with spin–orbit coupling, as our own script fitted them to its levels and r²SCAN's", "program": "The DFT code and BoltzTraP2 26.3.1", "known_error": "In our tests on 16 doped crystals with gaps under 1 eV in r²SCAN, it missed 66 measured coefficients by 20 μV/K in the median, and nine in ten by under 70."}, "notes": ["BoltzTraP2 interpolated the bands from 537 k-points that symmetry leaves distinct, and misses further points near the edges by about 3 meV.", "Each mass is that of one parabolic band with as many electrons and the same conductivity or Seebeck coefficient. Those are of the electrons alone, and count the undoped crystal's own among them.", "The values without an axis are for grains of all orientations side by side. In so low a symmetry the axes are the conductivity's principal ones, which are found anew at each doping and temperature.", "While one sign of carrier conducts, the coefficient depends on how the relaxation time changes with energy, and not on its length. The second set of values has scattering in proportion to the density of states, which in doped crystals missed measurements by more, nearly always falling short, and sometimes had the wrong sign.", "The highest power factor is sought among the dopings of 10¹⁷ to 10²¹ per cm³ that give the coefficient the carriers' own sign, and leave the Fermi level within 0.5 eV of the gap.", "Doping only moves the Fermi level in the static crystal's bands, which is crude at 10²¹ per cm³. Phonon drag and polarons are left out, and whether the crystal can be so doped or so heated isn't calculated.", "The remaining notes are on the crystal's structure and ground state.", "With spin–orbit coupling a gap in r²SCAN+rVV10 is usually too narrow, so it needn't be nearer the real one than the gap without."], "caution": "Some of these results are doubtful; see the notes after them.", "values": {"net_doping_per_cm3": [1e+18, 1e+19, 1e+20, 1e+21], "seebeck_coefficient_microvolt_per_K": {"300 K": [-614, -417, -231, -72], "600 K": [-700, -502, -306, -116], "900 K": [-619, -537, -341, -145]}, "seebeck_coefficient_with_scattering_by_density_of_states_microvolt_per_K": {"300 K": [-509, -313, -137, -45], "600 K": [-632, -434, -242, -82], "900 K": [-461, -489, -296, -115]}, "seebeck_coefficient_by_axis_microvolt_per_K": {"best conducting": {"300 K": [-597, -400, -218, -72], "600 K": [-694, -496, -300, -115], "900 K": [-684, -534, -337, -142]}, "second": {"300 K": [-635, -438, -246, -70], "600 K": [-706, -507, -310, -116], "900 K": [-556, -540, -344, -148]}, "third": {"300 K": [-649, -451, -258, -80], "600 K": [-715, -517, -319, -122], "900 K": [-553, -543, -347, -146]}}, "conductivity_over_relaxation_time_1e18_per_ohm_m_s": {"300 K": [0.038, 0.38, 3.6, 26], "600 K": [0.027, 0.27, 2.6, 21], "900 K": [0.024, 0.2, 2.0, 17]}, "conductivity_over_relaxation_time_by_axis_1e18_per_ohm_m_s": {"best conducting": {"300 K": [0.066, 0.65, 5.9, 39], "600 K": [0.043, 0.42, 4.1, 32], "900 K": [0.035, 0.32, 3.1, 26]}, "second": {"300 K": [0.037, 0.37, 3.7, 29], "600 K": [0.029, 0.29, 2.8, 23], "900 K": [0.027, 0.22, 2.2, 19]}, "third": {"300 K": [0.01, 0.1, 1.0, 9.1], "600 K": [0.0087, 0.087, 0.86, 7.4], "900 K": [0.0085, 0.07, 0.69, 6.0]}}, "undoped_seebeck_coefficient_microvolt_per_K": {"600 K": -33, "900 K": -48}, "undoped_seebeck_coefficient_with_scattering_by_density_of_states_microvolt_per_K": {"600 K": 427, "900 K": 249}, "undoped_seebeck_coefficient_by_axis_microvolt_per_K": {"best conducting": {"600 K": 315, "900 K": 155}, "second": {"600 K": -598, "900 K": -418}, "third": {"600 K": 105, "900 K": 172}}, "undoped_conductivity_over_relaxation_time_1e18_per_ohm_m_s": {"600 K": 0.00019, "900 K": 0.012}, "undoped_conductivity_over_relaxation_time_by_axis_1e18_per_ohm_m_s": {"best conducting": {"600 K": 0.00029, "900 K": 0.018}, "second": {"600 K": 0.0002, "900 K": 0.013}, "third": {"600 K": 6.7e-05, "900 K": 0.0054}}, "undoped_carriers_of_each_sign_per_cm3": {"600 K": 3400000000000000.0, "900 K": 3e+17}, "fermi_level_above_the_conduction_band_bottom_eV": {"300 K": [-0.11, -0.05, 0.01, 0.11], "600 K": [-0.3, -0.18, -0.06, 0.09], "900 K": [-0.5, -0.33, -0.15, 0.06]}, "conductivity_mass_in_electron_masses": {"300 K": [0.75, 0.75, 0.79, 1.1], "600 K": [1.1, 1.1, 1.1, 1.4], "900 K": [1.4, 1.4, 1.4, 1.7]}, "seebeck_mass_in_electron_masses": {"300 K": [2.5, 2.6, 2.7, 2.5], "600 K": [2.5, 2.5, 2.5, 2.2], "900 K": [2.2, 2.2, 2.2, 1.9]}, "highest_power_factor_over_relaxation_time_1e10_W_per_m_K2_s": {"300 K": 23, "600 K": 35, "900 K": 38}, "doping_at_that_power_factor_per_cm3": {"300 K": 3e+20, "600 K": 4e+20, "900 K": 6e+20}, "seebeck_coefficient_at_that_power_factor_microvolt_per_K": {"300 K": -157, "600 K": -181, "900 K": -190}, "gap_of_these_bands_eV": 1.15}, "structure": {"cell": {"a": 7.282, "b": 7.672, "c": 7.309, "beta": 105.5}, "sites": [["Au", "4e", 0.0312, 0.1372, 0.2663], ["Te", "4e", 0.1764, 0.634, 0.9862], ["I", "4e", 0.3214, 0.0899, 0.1063]], "relaxed_in": "r²SCAN+rVV10", "starting_structure": "a measured one from the Crystallography Open Database"}, "ground_state": {"method": "r²SCAN+rVV10", "program": "dft", "energy_above_hull_meV_per_atom": 0, "magnetic_order": "none"}, "notes_on_the_results": {"notes": ["The bands are r²SCAN's, corrected by a fit to HSE06's own levels at 36 k-points. Near the edges the fit misses a point that is left out of it by about 6 meV, on average.", "The bands have a gap of 1.15 eV, against a gap of 0.89 eV in r²SCAN with spin–orbit coupling.", "Within 0.3 eV of their bottom, the conduction bands have minima at a point near k = (0, 0.4, 0) (2 valleys), at a point near k = (0.32, 0, −0.57) (2 valleys, 0.04 eV higher), at a point near k = (0.52, 0.02, −0.33) (2 valleys, 0.04 eV higher) and at a point near k = (0.42, 0, −0.58) (2 valleys, 0.17 eV higher). Here k is in the reciprocal axes of the conventional cell. Valleys with a barrier of under 15 meV between them count as one.", "The undoped crystal's own electrons and holes change the coefficient by 10 μV/K or more up to 10¹⁸ per cm³ at 900 K, and the second set's often at heavier doping and lower temperature too. Those values hang on the gap, and on giving electrons and holes the same relaxation time.", "The undoped values hang on the gap, and the coefficient above all on the assumption that electrons and holes have the same relaxation time. At 600 and 900 K the two sets disagree even in its sign, so the bands alone don't settle it. At 600 K they hold only for a perfect crystal, since a real one's defects can outnumber so few carriers. At 600 K the coefficient can be tens of μV/K off, since the sums count no state over 18 kT from the Fermi level. At 300 K the gap is too wide for the sums to give them.", "The remaining notes are on the crystal's structure and ground state.", "In our tests on compounds of Rh, Ir, Pd, Pt or Au with oxygen or a halogen, so narrow a gap in r²SCAN+rVV10 was typically 45 to 65% narrower than HSE06's, which may itself be too wide."]}, "run_times": {"this_property": ["r²SCAN single point (12 atoms, 30 k-points): 7 s on 4 vCPUs (AMD EPYC).", "r²SCAN single point (12 atoms, 5×5×5 k-mesh): 15 s on 16 vCPUs (Intel Xeon).", "r²SCAN single point with band energies, 3 runs (12 atoms, 30 k-points): from 13 s (bands at 74 k-points) to 17 s (bands at 79 k-points) on 16 vCPUs, summing to 46 s.", "r²SCAN+SOC single point with band energies, 13 runs (12 atoms, 30 k-points): from 17 s (bands at 6 k-points) to 87 s (bands at 57 k-points) on 16 vCPUs, summing to 11 min.", "Gaussian-process model of a hybrid's correction to the bands, 3 runs: 2 to 4 s each on 4 vCPUs (AMD EPYC), summing to 8 s.", "HSE06+SOC single point with band energies, 4 runs (12 atoms, 12 k-points, light settings): from 1.8 min to 2.7 min (both of those: bands at 6 k-points) on 32 vCPUs (Intel Xeon), summing to 8.8 min.", "BoltzTraP2, band interpolation and Boltzmann transport (12 atoms, 10 bands, 537 irreducible k-points): 25 s on 4 vCPUs (AMD EPYC).", "BoltzTraP2, band interpolation and search for valleys (12 atoms, 10 bands, 537 irreducible k-points): 18 s on 4 vCPUs (AMD EPYC).", "Together these used 8.0 vCPU-hours."]}}